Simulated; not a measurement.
{"formula": "Ba2CdTe3", "space_group": "Pnma", "property": "Bader charges", "method": {"name": "r²SCAN+rVV10, with Bader's analysis of the density", "program": "our DFT code", "known_error": "In our tests on over 100 crystals, our DFT code's and VASP's mean charges of an element differed by 0.01 e in the median, and by about 0.3 e at most, in perchlorates, where our DFT code's match a calculation with all the electrons."}, "notes": ["Sites are numbered by element in the order of the structure's list, and are given only where an element's atoms differ by 0.05 e or more.", "A Bader charge is not an oxidation state: in a salt it's usually smaller, and in an alloy it also counts how the atoms share the space.", "Our own script averages the atoms' charges, and gives any maximum of the density on a bond between two like atoms of a non-metal or metalloid to those atoms.", "The values leave out spin–orbit coupling.", "The remaining notes are on the crystal's structure and ground state.", "The gap in r²SCAN+rVV10 is typically 20 to 30% too narrow, by our tests.", "With spin–orbit coupling a gap in r²SCAN+rVV10 is usually too narrow, so it needn't be nearer the real one than the gap without."], "caution": "The crystal's structure or ground state is in some doubt; see the notes after the results.", "values": {"mean_charges_e": {"Ba": 1.42, "Cd": 0.53, "Te": -1.12}, "charges_of_unlike_sites_e": {"Te1": -1.02, "Te2": -1.18, "Te3": -1.17}, "mean_basin_volumes_Å3": {"Ba": 29.4, "Cd": 22.7, "Te": 47.6}}, "structure": {"cell": {"a": 9.846, "b": 4.761, "c": 19.136}, "sites": [["Ba", "4c", 0.0734, 0.25, 0.2133], ["Ba", "4c", 0.2463, 0.25, 0.9616], ["Cd", "4c", 0.1301, 0.25, 0.6357], ["Te", "4c", 0.0115, 0.25, 0.403], ["Te", "4c", 0.1936, 0.25, 0.7794], ["Te", "4c", 0.3872, 0.25, 0.5714]], "relaxed_in": "r²SCAN+rVV10", "starting_structure": "a measured one from the Crystallography Open Database"}, "ground_state": {"method": "r²SCAN+rVV10", "program": "our DFT code", "energy_above_hull_meV_per_atom": 0, "magnetic_order": "none"}, "notes_on_the_results": {"notes": ["The remaining notes are on the crystal's structure and ground state.", "The ground state's band edges weren't searched for again with spin–orbit coupling, so its gap with that may be too wide."]}, "run_times": {"this_property": ["Our DFT code, r²SCAN+rVV10 single point with Bader charges (24 atoms, 40 k-points): 39 s on 16 vCPUs (AMD EPYC)."]}}